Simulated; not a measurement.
{"formula": "LiSrCeCl6", "space_group": "P-31c", "property": "band gap", "method": {"name": "HSE06, without phonons or spin–orbit coupling", "program": "dft", "known_error": "We have no test on such magnets, and in our tests on 44 magnetic insulators of 3d metals HSE06 missed the measured gap by 0.7 eV on average."}, "notes": ["The remaining notes are on the crystal's structure and ground state.", "r²SCAN+U can choose the wrong magnetic order, or give one to a crystal that really has none."], "caution": "The crystal's structure or ground state is in some doubt; see the notes after the results.", "structure": {"cell": {"a": 6.832, "c": 12.711}, "sites": [["Li", "2c", "1/3", "2/3", 0.25], ["Sr", "2b", 0, 0, 0], ["Ce", "2d", "2/3", "1/3", 0.25], ["Cl", "12i", 0.0186, 0.3587, 0.1315]], "relaxed_in": "r²SCAN+U (U = 1 eV on Ce)", "starting_structure": "a calculated one from the Alexandria database"}, "values": {"band_gap_eV": 4.83, "gap_type": "direct", "valence_top_at": "M", "conduction_bottom_at": "M", "least_direct_gap_eV": 4.83, "sizes_of_the_largest_moments_within_atomic_spheres_μB": {"Ce": 0.98}}, "ground_state": {"method": "r²SCAN+U", "program": "dft", "energy_above_hull_meV_per_atom": 51, "band_gap_eV": 2.15, "magnetic_order": "ferromagnetic", "kind_of_order_is_decided_in_this_method": false}, "notes_on_the_results": {"notes": ["Both edges belong to the majority spin.", "The remaining notes are on the crystal's structure and ground state.", "The magnetic order is undecided, since the lowest states are too close to rank with confidence."]}, "run_times": {"this_property": ["HSE06 single point with band energies (18 atoms, 18 k-points, bands at 2 k-points, spin-polarised): 3.3 min on 16 vCPUs (AMD EPYC)."]}}